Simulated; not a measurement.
{"formula": "Sr4BiO(PO4)3", "space_group": "P2_1/m", "property": "Bader charges", "method": {"name": "r²SCAN, with Bader's analysis of the density", "program": "our DFT code", "known_error": "In our tests on over 100 crystals, our DFT code's and VASP's mean charges of an element differed by 0.01 e in the median, and by about 0.3 e at most, in perchlorates, where our DFT code's match a calculation with all the electrons."}, "notes": ["Sites are numbered by element in the order of the structure's list, and are given only where an element's atoms differ by 0.05 e or more.", "A Bader charge is not an oxidation state: in a salt it's usually smaller, and in an alloy it also counts how the atoms share the space.", "Our own script averages the atoms' charges, and gives any maximum of the density on a bond between two like atoms of a non-metal or metalloid to those atoms.", "The values leave out spin–orbit coupling.", "The remaining notes are on the crystal's structure and ground state.", "With spin–orbit coupling a gap in r²SCAN is usually too narrow, so it needn't be nearer the real one than the gap without."], "caution": "The crystal's structure or ground state is in some doubt; see the notes after the results.", "values": {"mean_charges_e": {"Sr": 1.68, "Bi": 1.99, "P": 3.86, "O": -1.56}, "charges_of_unlike_sites_e": {"O1": -1.59, "O2": -1.59, "O3": -1.58, "O4": -1.59, "O5": -1.58, "O6": -1.59, "O7": -1.31, "O8": -1.55, "O9": -1.59, "O10": -1.57}, "mean_basin_volumes_Å3": {"Sr": 16.6, "Bi": 19.0, "P": 2.8, "O": 15.7}}, "structure": {"cell": {"a": 9.63, "b": 7.27, "c": 9.804, "beta": 119.72}, "sites": [["Sr", "2e", 0.0106, 0.25, 0.2354], ["Sr", "2e", 0.2283, 0.25, 0.9818], ["Sr", "4f", 0.3374, 0.0016, 0.6739], ["Bi", "2e", 0.7638, 0.25, 0.7605], ["P", "2e", 0.3882, 0.25, 0.362], ["P", "2e", 0.63, 0.25, 0.0365], ["P", "2e", 0.965, 0.25, 0.5946], ["O", "2e", 0.1476, 0.25, 0.6726], ["O", "2e", 0.3312, 0.25, 0.4833], ["O", "2e", 0.5228, 0.25, 0.8561], ["O", "2e", 0.5274, 0.25, 0.1177], ["O", "2e", 0.5718, 0.25, 0.4419], ["O", "2e", 0.8846, 0.25, 0.4149], ["O", "2e", 0.9692, 0.25, 0.9688], ["O", "4f", 0.0949, 0.5806, 0.3518], ["O", "4f", 0.2631, 0.577, 0.9072], ["O", "4f", 0.3218, 0.0801, 0.2523]], "relaxed_in": "r²SCAN", "starting_structure": "a calculated one from the Materials Project"}, "ground_state": {"method": "r²SCAN", "program": "our DFT code", "energy_above_hull_meV_per_atom": 7, "magnetic_order": "none"}, "notes_on_the_results": {"notes": ["The remaining notes are on the crystal's structure and ground state.", "The ground state's band edges weren't searched for again with spin–orbit coupling, so its gap with that may be too wide.", "Without spin–orbit coupling, a wide gap in r²SCAN of an oxide of Bi is typically within about 10% of the measured edge of absorption."]}, "run_times": {"this_property": ["Our DFT code, r²SCAN single point with Bader charges (42 atoms, 72 k-points): 38 s on 16 vCPUs (AMD EPYC)."]}}